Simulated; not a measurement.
{"formula": "TiIr2Al8", "space_group": "Immm", "property": "relaxed structure and formation energy", "method": {"name": "r²SCAN", "program": "dft", "known_error": "On alloys and other crystals with few anions or none in our tests, it missed measured formation enthalpies by 0.05 eV per atom and volumes by 1.5% on average. Its competing phases and elements may have used one too. Put on one zero, their energies agreed within 0.13 meV per atom in nine of ten, but about one magnetic run in fifty ended in another state."}, "notes": ["A learned potential took the relaxation's first steps, and DFT finished it. No distortion of lower symmetry was looked for, except any that an order of spins or orbitals brings, so the crystal may be unstable against one.", "The values with spin–orbit coupling rest on a further run, with no atom moved. All the others leave it out.", "The hull is built from a list of measured and predicted phases of these elements, in the same method. Most of those were relaxed by a learned potential and then loosely by DFT, which in a few left the potential's cell as it was.", "In our tests the cohesive energies of 22 transition metals missed by 0.4 eV per atom on average, and a compound carries its elements' errors in proportion.", "The states at the Fermi level are averaged over about 0.1 eV.", "A label such as Al1 counts that element's sites, in the structure's order.", "The formation energy is relative to ω-Ti (lower in r²SCAN than its usual form), fcc Ir and fcc Al.", "Our list of phases has no other structure of this formula, so none was compared."], "structure": {"cell": {"a": 3.929, "b": 7.545, "c": 11.377}, "sites": [["Ti", "2a", 0, 0, 0], ["Ir", "4i", 0, 0, 0.3007], ["Al", "4h", 0, 0.1906, 0.5], ["Al", "4j", 0.5, 0, 0.1572], ["Al", "8l", 0, 0.2754, 0.1595]], "relaxed_in": "r²SCAN", "before_relaxation": {"source": "a calculated one from the Alexandria database", "space_group": "Immm", "cell": {"a": 3.942, "b": 7.601, "c": 11.459}, "sites": [["Ti", "2a", 0, 0, 0], ["Ir", "4i", 0, 0, 0.3007], ["Al", "4h", 0, 0.1907, 0.5], ["Al", "4j", 0.5, 0, 0.1566], ["Al", "8l", 0, 0.2755, 0.1591]]}}, "values": {"formation_energy_eV_per_atom": -0.655, "energy_above_hull_meV_per_atom": 24, "cohesive_energy_eV_per_atom": 4.99, "band_gap_eV": 0.0, "states_at_fermi_level_per_eV_per_atom": 0.26, "unenhanced_sommerfeld_coefficient_mJ_per_K2_per_mol_of_atoms": 0.61, "density_g_per_cm3": 6.38, "volume_Å3_per_atom": 15.33, "magnetic_order": "none", "formation_energy_with_spin_orbit_eV_per_atom": -0.648, "band_gap_with_spin_orbit_eV": 0.0, "states_at_fermi_level_with_spin_orbit_per_eV_per_atom": 0.26, "dimensions_of_bonding": 3, "is_polar": false, "nearest_neighbours_Å": {"Ir–Al": 2.55, "Ti–Al": 2.66}, "neighbours": {"Ti": "12 Al (4 at 2.66, 4 at 2.76 and 4 at 3.05 Å)", "Ir": "10 Al (2 at 2.55, 6 at 2.63 and 2 at 2.68 Å)", "Al1": "2 Ir at 2.68 Å, 7 Al (4 at 2.69, 1 at 2.88 and 2 at 2.94 Å) and 2 Ti at 3.05 Å", "Al2": "2 Ir at 2.55 Å, 2 Ti at 2.66 Å and 8 Al (2 at 2.69, 4 at 2.86 and 2 at 2.94 Å) [cuboctahedron]", "Al3": "3 Ir at 2.63 Å, 7 Al (3 at 2.69, 2 at 2.86 and 2 at 2.87 Å) and 1 Ti at 2.76 Å"}, "shortest_distances_of_other_pairs_Å": {"Ti–Ir": 3.42, "Ti–Ti": 3.93, "Ir–Ir": 3.93}, "lowest_mixture_of_other_formulas": [{"formula": "Ir2Al5", "space_group": "P6_3/mmc", "share_of_atoms": 0.636, "formation_energy_eV_per_atom": -0.814, "structure_is_by_analogy": true}, {"formula": "TiAl3", "space_group": "I4/mmm", "share_of_atoms": 0.364, "formation_energy_eV_per_atom": -0.44}], "energy_above_that_mixture_meV_per_atom": 24}, "notes_on_the_results": {"notes": ["The relaxed crystal is itself among the listed phases, one from Alexandria.", "No lower state came from starting with parallel or opposed spins."]}, "run_times": {"relaxation_and_ground_state": ["The learned potential PET-MAD, first guess at the structure, which DFT may not use (11 atoms): 15 s on 4 vCPUs (AMD EPYC).", "r²SCAN single point, 7 runs (11 atoms): from 9 s (288 k-points, light settings) to 23 s (540 k-points) on 4 vCPUs (AMD EPYC), summing to 1.7 min.", "r²SCAN single point, 3 runs (22 atoms, spin-polarised, light settings): from 11 s to 18 s (both of those: 144 k-points) on 16 vCPUs (AMD EPYC), summing to 44 s.", "r²SCAN relaxation, 2 runs (11 atoms): 11 s (288 k-points, 7 steps) and 11 s (540 k-points, 4 steps) on 16 vCPUs (AMD EPYC).", "r²SCAN single point with band energies (11 atoms, 288 k-points, bands at 192 k-points): 9 s on 16 vCPUs (AMD EPYC).", "r²SCAN single point with density of states (11 atoms, 135 k-points, 1,080-point k-mesh for the density of states): 9 s on 16 vCPUs (AMD EPYC).", "r²SCAN+SOC single point with density of states (11 atoms, 135 k-points, 1,080-point k-mesh for the density of states): 15 s on 16 vCPUs (AMD EPYC).", "Together these used 34 vCPU-minutes."]}}